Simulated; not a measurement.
{"formula": "Ba2AlGeP", "space_group": "P2_1/m", "property": "relaxed structure and formation energy", "method": {"name": "r²SCAN+rVV10", "program": "dft", "known_error": "On compounds with a large volume per atom in our tests, it missed measured formation enthalpies by 0.06 eV per atom and volumes by 1.7% on average. Its competing phases and elements may have used any of our builds. Put on one zero, their energies agreed within 0.13 meV per atom in nine of ten, but about one magnetic run in fifty ended in another state."}, "notes": ["A learned potential took the relaxation's first steps, and DFT finished it. No distortion of lower symmetry was looked for, except any that an order of spins or orbitals brings, so the crystal may be unstable against one.", "The hull is built from a list of measured and predicted phases of these elements, in the same method. Most of those were relaxed by a learned potential and then loosely by DFT, which in a few left the potential's cell as it was.", "A label such as Ba1 counts that element's sites, in the structure's order.", "Our list of phases has no other structure of this formula, so none was compared."], "caution": "Some of these results are doubtful; see the notes after them.", "values": {"formation_energy_eV_per_atom": -0.867, "energy_above_hull_meV_per_atom": 50, "cohesive_energy_eV_per_atom": 4.03, "band_gap_eV": 0.34, "gap_is_direct": false, "least_direct_gap_eV": 0.57, "density_g_per_cm3": 4.16, "volume_Å3_per_atom": 32.39, "magnetic_order": "none", "dimensions_of_bonding": 3, "is_polar": false, "nearest_neighbours_Å": {"Al–P": 2.29, "Al–Ge": 2.55, "Ba–P": 3.09}, "neighbours": {"Ba1": "2 P at 3.14 Å (88° apart), 3 Al (1 at 3.51 and 2 at 3.75 Å) and 3 Ge (2 at 3.54 and 1 at 3.98 Å) [1 more Ge at 4.13 Å]", "Ba2": "3 P (1 at 3.09 and 2 at 3.18 Å), 1 Al at 3.57 Å and 2 Ge at 3.65 Å [1 more Ge at 4.01 Å]", "Al": "1 P at 2.29 Å and 2 Ge at 2.55 Å", "Ge": "2 Al at 2.55 Å (118° apart) and 6 Ba at 3.54 to 4.01 Å [1 more Ba at 4.13 Å]", "P": "1 Al at 2.29 Å and 5 Ba (1 at 3.09, 2 at 3.14 and 2 at 3.18 Å) [PAlBa₅ octahedron, angles 86 to 96°]"}, "lowest_mixture_of_other_formulas": [{"formula": "Ba3AlP3", "space_group": "Cmce", "share_of_atoms": 0.467, "formation_energy_eV_per_atom": -1.251, "structure_is_from": "the Materials Project"}, {"formula": "BaAlGe", "space_group": "P-6m2", "share_of_atoms": 0.4, "formation_energy_eV_per_atom": -0.585, "structure_is_from": "the Materials Project"}, {"formula": "BaGe", "space_group": "Cmcm", "share_of_atoms": 0.133, "formation_energy_eV_per_atom": -0.743, "structure_is_from": "the Materials Project"}], "energy_above_that_mixture_meV_per_atom": 50}, "structure": {"cell": {"a": 7.861, "b": 4.367, "c": 9.883, "beta": 107.35}, "sites": [["Ba", "2e", 0.1892, 0.25, 0.4061], ["Ba", "2e", 0.2298, 0.25, 0.9568], ["Al", "2e", 0.5168, 0.25, 0.7373], ["Ge", "2e", 0.6591, 0.25, 0.2999], ["P", "2e", 0.8207, 0.25, 0.8242]], "relaxed_in": "r²SCAN+rVV10", "before_relaxation": {"source": "a calculated one from the Alexandria database", "space_group": "P2_1/m", "cell": {"a": 7.967, "b": 4.42, "c": 9.932, "beta": 107.14}, "sites": [["Ba", "2e", 0.1983, 0.25, 0.4074], ["Ba", "2e", 0.2284, 0.25, 0.9568], ["Al", "2e", 0.5196, 0.25, 0.7406], ["Ge", "2e", 0.6564, 0.25, 0.2992], ["P", "2e", 0.8215, 0.25, 0.8244]]}}, "notes_on_the_results": {"notes": ["With a gap as narrow as this crystal's, r²SCAN+rVV10 can put the wrong valley lowest, as it does in Ge.", "Through its 2 P, Ba1 shares an edge with 1 Ba, and corners with 6 Ba (Ba–P–Ba 88 to 172°). Through its 3 P, Ba2 shares edges with 3 Ba, and corners with 6 Ba (Ba–P–Ba 87 to 172°). That count leaves out Al and Ge.", "The formation energy is relative to bcc Ba, fcc Al, diamond Ge and black P (measured enthalpies usually start from red P or else from white P, which lies higher).", "No moments survive from a start with parallel spins.", "The band gap is indirect, from Γ to a point near k = (0.46, 0.45, −0.41). The least direct gap lies at Γ. Here k is in the reciprocal axes of the conventional cell.", "In r²SCAN+rVV10, a gap as narrow as this crystal's is often half the real one, or less."]}, "run_times": {"relaxation_and_ground_state": ["The learned potential PET-MAD, first guess at the structure, which DFT may not use (10 atoms): 14 s on 4 vCPUs (AMD EPYC).", "r²SCAN+rVV10 single point, 3 runs (10 atoms): from 12 s (36 k-points, light settings) to 16 s (32 k-points, spin-polarised) on 4 vCPUs (AMD EPYC), summing to 42 s.", "r²SCAN+rVV10 single point (10 atoms, 120 k-points): 10 s on 16 vCPUs (AMD EPYC).", "r²SCAN+rVV10 relaxation (10 atoms, 60 k-points, 6 steps): 12 s on 16 vCPUs (AMD EPYC).", "r²SCAN+rVV10 single point with band energies (10 atoms, 72 k-points, bands at 137 k-points): 12 s on 16 vCPUs (AMD EPYC).", "r²SCAN+rVV10 single point with band energies, 2 runs (10 atoms, 72 k-points): 13 s (bands at 14 k-points) and 18 s (bands at 8 k-points) on 4 vCPUs (AMD EPYC).", "Together these used 15 vCPU-minutes."]}}